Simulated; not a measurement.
{"formula": "Cs2S2O6", "space_group": "P6_3mc", "property": "spin–orbit splittings at the band edges", "method": {"name": "r²SCAN with spin–orbit coupling", "program": "dft", "known_error": "In our tests on 11 semiconductors with no atom heavier than tellurium, r²SCAN's split-off energies were typically 5% under the measured ones (in Carrier and Wei, arXiv:cond-mat/0403409), while its gaps are usually too narrow, and its spin splittings have had only one test against measurement (Sakano et al., arXiv:1205.3005)."}, "notes": ["The bands, and so the gap, were made self-consistent with spin–orbit coupling, with no atom moved.", "The remaining notes are on the crystal's structure and ground state.", "The gap in r²SCAN is typically 20 to 30% too narrow, by our tests."], "structure": {"cell": {"a": 6.349, "c": 11.672}, "sites": [["Cs", "2a", 0, 0, 0], ["Cs", "2b", "1/3", "2/3", 0.2395], ["S", "2b", "1/3", "2/3", 0.7207], ["S", "2b", "1/3", "2/3", 0.9053], ["O", "6c", 0.2044, 0.7956, 0.6909], ["O", "6c", 0.4619, 0.5381, 0.9376]], "relaxed_in": "r²SCAN", "starting_structure": "a measured one from the Crystallography Open Database"}, "values": {"r²SCAN_gap_without_the_coupling_eV": 6.11, "r²SCAN_gap_with_the_coupling_eV": 6.11, "valence_top_at": "Γ", "conduction_bottom_at": "Γ", "valence_spin_splitting_meV": 0, "valence_spin_splitting_coefficient_α_eV_Å": "under 0.05", "conduction_spin_splitting_meV": 0, "conduction_spin_splitting_coefficient_α_eV_Å": "under 0.05"}, "ground_state": {"method": "r²SCAN", "program": "dft", "energy_above_hull_meV_per_atom": 18, "magnetic_order": "none"}, "notes_on_the_results": {"notes": ["Without the coupling, neither edge is a threefold level that lies clear of the other bands, so no split-off energy is given.", "Spins at the valence edge: the band's two branches lie within 1 meV of each other. Near Γ they have no splitting that is linear in k, or one with a coefficient under 0.05 eV Å.", "Spins at the conduction edge: the band's two branches lie within 1 meV of each other. Near Γ they have no splitting that is linear in k, or one with a coefficient under 0.05 eV Å. The fit gives about 0.010, which is too small to be resolved here."]}, "run_times": {"this_property": ["r²SCAN+SOC single point with band energies (20 atoms, 32 k-points, with a search for the band edges over many further k-points): 51 s on 16 vCPUs (AMD EPYC)."]}}